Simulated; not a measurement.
{"series": "Exchange of hydroxide, oxide or water for HF, to give M(V) with 5 × fluoride, at a net charge of 0", "what_changes": "the element M", "about": "These values are gathered from the members' own records, and the series may have further members that aren't given here. A pair of members is compared in the methods that have both. The methods disagree on it if two put it in opposite orders, each by more than any stated margin, and it's otherwise too close to tell if one is within that margin. Signs are counted likewise. A percentage is null where the mean size is within the margin. Agreement between methods doesn't show that they're right.", "quantities": [{"quantity": "log₁₀ K of exchange, with no outer waters", "methods_and_checks": ["Single points in def2-TZVPD and SMD water, with any CCSD(T) in a local approximation (DLPNO) and near its basis limit, on B3LYP-D4's structures and vibrations of the lowest forms that a learned potential proposed, at 25 °C. Each species' form was chosen by ωB97M-V, allowing for outer waters, and so needn't be its lowest without them, or in another method. We found too few measured constants of this sort to check it. As a rough guide, this is the check of our binding constants. Against 553 binding constants that were measured, or follow from measured constants, ωB97M-V's values with no outer waters were 9.3 powers of ten off on average (185% of their mean size), with a mean error of +9.3.", {"for": ["V", "Nb", "Ta"], "about": "The local approximation can err more for a metal's oxo ions than for other species. On seven such reactions it was within 0.04 eV of canonical CCSD(T) for four, and off by 1.0, 2.2 and 2.3 powers of ten for the rest, the last being for HMnO₄'s pKa with no outer waters, which it puts at −2.0 against the canonical −4.3 (about 50% off)."}], "members": [{"member": "V", "note": "[VOF₃(HF)(H₂O)] + HF ⇌ [VF₅(H₂O)] + H₂O. Its record lists a doubt.", "ωB97M-V": -14.5, "PBE0-D3(BJ)": -12.4, "r²SCAN-D4": -6.5, "LC-ωPBE-D3(BJ)": -14.4, "CCSD(T)": -26.6}, {"member": "Nb", "note": "[NbF₄(OH)(H₂O)] + HF ⇌ [NbF₅(H₂O)₂]. Its record lists a doubt.", "ωB97M-V": 1.8, "PBE0-D3(BJ)": 0.7, "r²SCAN-D4": 3.4, "LC-ωPBE-D3(BJ)": 0.9, "CCSD(T)": 1.2}, {"member": "Mo", "note": "[MoOF₃(HF)(H₂O)] + HF ⇌ [MoF₅(H₂O)] + H₂O.", "ωB97M-V": -6.2, "PBE0-D3(BJ)": -5.7, "r²SCAN-D4": -2.3, "LC-ωPBE-D3(BJ)": -4.8}, {"member": "Ta", "note": "[TaF₄(OH)(H₂O)] + HF ⇌ [TaF₅(H₂O)₂].", "ωB97M-V": 0.6, "PBE0-D3(BJ)": -0.2, "r²SCAN-D4": 2.1, "LC-ωPBE-D3(BJ)": -0.5, "CCSD(T)": -0.5}, {"member": "W", "note": "[WF₄(OH)(H₂O)] + HF ⇌ [WF₅(H₂O)] + H₂O. Its record lists a doubt.", "ωB97M-V": 1.6, "PBE0-D3(BJ)": 1.4, "r²SCAN-D4": 2.5, "LC-ωPBE-D3(BJ)": 2.1}], "agreement": {"margin": 0.5, "all methods": {"on_each_member's_sign": {"agree": 4, "disagree": 0, "too_close_to_tell": 1}, "on_each_pair's_order": {"agree": 8, "disagree": 1, "too_close_to_tell": 1}}, "PBE0-D3(BJ) against ωB97M-V": {"on_each_member's_sign": {"agree": 4, "disagree": 0, "too_close_to_tell": 1}, "on_each_pair's_order": {"agree": 9, "disagree": 0, "too_close_to_tell": 1}, "mean_difference": 0.1, "mean_absolute_difference_as_percent_of_the_mean_size": 19.0, "mean_absolute_difference_in_changes_between_members_as_percent_of_their_mean_size": 19.1}, "r²SCAN-D4 against ωB97M-V": {"on_each_member's_sign": {"agree": 5, "disagree": 0}, "on_each_pair's_order": {"agree": 8, "disagree": 0, "too_close_to_tell": 2}, "mean_difference": 3.18, "mean_absolute_difference_as_percent_of_the_mean_size": 64.4, "mean_absolute_difference_in_changes_between_members_as_percent_of_their_mean_size": 41.1}, "LC-ωPBE-D3(BJ) against ωB97M-V": {"on_each_member's_sign": {"agree": 4, "disagree": 0, "too_close_to_tell": 1}, "on_each_pair's_order": {"agree": 9, "disagree": 0, "too_close_to_tell": 1}, "mean_difference": 0.0, "mean_absolute_difference_as_percent_of_the_mean_size": 16.2, "mean_absolute_difference_in_changes_between_members_as_percent_of_their_mean_size": 15.8}, "CCSD(T) against ωB97M-V": {"on_each_member's_sign": {"agree": 2, "disagree": 0, "too_close_to_tell": 1}, "on_each_pair's_order": {"agree": 3, "disagree": 0}, "mean_difference": -4.6, "mean_absolute_difference_as_percent_of_the_mean_size": 81.7, "mean_absolute_difference_in_changes_between_members_as_percent_of_their_mean_size": 70.6}}}, {"quantity": "the product's shortest bond from the centre to that ligand, in Å", "methods_and_checks": ["B3LYP-D4 in C-PCM water, with no outer waters. Each species' form was chosen by ωB97M-V, allowing for outer waters, and so needn't be its lowest without them, or in another method."], "members": [{"member": "V", "note": "In [VF₅(H₂O)].", "B3LYP-D4": 1.723}, {"member": "Nb", "note": "In [NbF₅(H₂O)₂].", "B3LYP-D4": 1.904}, {"member": "Mo", "note": "In [MoF₅(H₂O)].", "B3LYP-D4": 1.846}, {"member": "Ta", "note": "In [TaF₅(H₂O)₂].", "B3LYP-D4": 1.92}, {"member": "W", "note": "In [WF₅(H₂O)].", "B3LYP-D4": 1.865}]}, {"quantity": "log₁₀ K of exchange, with 12 outer waters", "methods_and_checks": ["Single points in def2-TZVPD and SMD water, with any CCSD(T) in a local approximation (DLPNO) and near its basis limit, on B3LYP-D4's structures and vibrations of the lowest forms that a learned potential proposed, at 25 °C. Any CCSD(T) has ωB97M-V's outer waters. All methods share their arrangements, which scatter by about 6 kJ/mol a solute, so small differences between members may be chance. We found too few measured constants of this sort to check it. As a rough guide, this is the check of our binding constants. Against 553 binding constants that were measured, or follow from measured constants, ωB97M-V's values with 12 outer waters were 2.5 powers of ten off on average (50% of their mean size), with a mean error of +1.8.", "The local approximation can err more for a metal's oxo ions than for other species. On seven such reactions it was within 0.04 eV of canonical CCSD(T) for four, and off by 1.0, 2.2 and 2.3 powers of ten for the rest, the last being for HMnO₄'s pKa with no outer waters, which it puts at −2.0 against the canonical −4.3 (about 50% off)."], "members": [{"member": "Nb", "note": "[NbF₄(OH)(H₂O)] + HF ⇌ [NbF₅(H₂O)₂]. Its record lists a doubt.", "ωB97M-V": 0.4, "PBE0-D3(BJ)": -2.6, "r²SCAN-D4": -0.9, "CCSD(T)": -0.2}, {"member": "Ta", "note": "[TaF₄(OH)(H₂O)] + HF ⇌ [TaF₅(H₂O)₂].", "ωB97M-V": 0.3, "PBE0-D3(BJ)": -2.5, "r²SCAN-D4": -1.1, "CCSD(T)": -0.8}], "agreement": {"margin": 0.5, "all methods": {"on_each_member's_sign": {"agree": 0, "disagree": 0, "too_close_to_tell": 2}, "on_each_pair's_order": {"agree": 0, "disagree": 0, "too_close_to_tell": 1}}, "PBE0-D3(BJ) against ωB97M-V": {"on_each_member's_sign": {"agree": 0, "disagree": 0, "too_close_to_tell": 2}, "on_each_pair's_order": {"agree": 0, "disagree": 0, "too_close_to_tell": 1}, "mean_difference": -2.9, "mean_absolute_difference_as_percent_of_the_mean_size": null, "mean_absolute_difference_in_changes_between_members_as_percent_of_their_mean_size": null}, "r²SCAN-D4 against ωB97M-V": {"on_each_member's_sign": {"agree": 0, "disagree": 0, "too_close_to_tell": 2}, "on_each_pair's_order": {"agree": 0, "disagree": 0, "too_close_to_tell": 1}, "mean_difference": -1.35, "mean_absolute_difference_as_percent_of_the_mean_size": null, "mean_absolute_difference_in_changes_between_members_as_percent_of_their_mean_size": null}, "CCSD(T) against ωB97M-V": {"on_each_member's_sign": {"agree": 0, "disagree": 0, "too_close_to_tell": 2}, "on_each_pair's_order": {"agree": 0, "disagree": 0, "too_close_to_tell": 1}, "mean_difference": -0.85, "mean_absolute_difference_as_percent_of_the_mean_size": null, "mean_absolute_difference_in_changes_between_members_as_percent_of_their_mean_size": null}}}]}